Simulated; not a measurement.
{"formula": "Li3CdSi", "space_group": "Cmcm", "property": "orbital make-up of the electronic states", "method": {"name": "r²SCAN, with Löwdin's projections of the states", "program": "our DFT code", "known_error": "In our tests on 61 crystals, our DFT code and VASP agreed within 0.05 eV on a centre and 1 point on a share nine times in ten, but another choice of orbitals often changes a share by 10 to 60% of itself, and typically moves a centre by 0.1 eV, or by 0.3 for an early metal's d and 0.7 for a metal's p."}, "notes": ["Our DFT code projects the states on free atoms' orbitals, made orthogonal by Löwdin's method, and our own script averages over energy, so counts and shares are approximate.", "A shell's centre is the mean energy of the middle 80% of its filled states, over all its element's atoms, and its marks are the means around their 10% and 90% points. Its count includes its share of the bonds, so a formally empty shell has one too.", "In our tests against measurement (in arXiv:1505.05245 and arXiv:2007.11150), r²SCAN put the d states of Zn and Cd 1.6 to 3.2 eV too high.", "Energies are from the Fermi level, and states are counted down to −17 eV. A shell may have gaps between its marks, so its centre is a mean and needn't be a level. Weight in a distant band can pull a mark far out, and the centre too.", "Densities of states are of both spins, and are converged to about 5%, except beside narrow peaks and in dips. Those at the Fermi level are averaged over about 0.1 eV, so beside a steep edge they take in its tail."], "caution": "Some of these results are doubtful; see the notes after them.", "structure": {"cell": {"a": 4.436, "b": 15.8, "c": 4.509}, "sites": [["Li", "4c", 0, 0.0546, 0.25], ["Li", "4c", 0, 0.2506, 0.25], ["Li", "4c", 0, 0.6618, 0.25], ["Cd", "4c", 0, 0.4409, 0.25], ["Si", "4c", 0, 0.846, 0.25]], "relaxed_in": "r²SCAN", "starting_structure": "a calculated one from the Alexandria database"}, "values": {"filled_shells": {"Cd 4d": {"electrons_per_atom": 10.0, "centre_eV": -9.16, "lower_mark_eV": -9.5, "upper_mark_eV": -8.7}, "Si 3p": {"electrons_per_atom": 4.1, "centre_eV": -1.92, "lower_mark_eV": -4.1, "upper_mark_eV": -0.5}}, "states_at_the_fermi_level_per_eV_per_atom": 0.17, "mean_states_per_eV_per_atom_in_ranges_from_the_fermi_level": {"−1.5 to 0 eV": 0.31, "−0.3 to 0 eV": 0.2, "0 to 0.3 eV": 0.15, "0 to 1.5 eV": 0.1}, "shares_at_the_fermi_level_percent": {"Si 3p": 58, "Cd 4d": 1, "the rest": 41}, "states_at_the_fermi_level_per_eV_per_atom_of_its_element": {"Cd 4d": 0.007, "Si 3p": 0.5}}, "ground_state": {"method": "r²SCAN", "program": "our DFT code", "energy_above_hull_meV_per_atom": 0, "magnetic_order": "none"}, "notes_on_the_results": {"notes": ["Within 1.5 eV of the Fermi level the density of states, per eV and atom and averaged over about 0.1 eV, is highest (0.41) at the lower end of that range. Within 1.5 eV of the Fermi level it is lowest (0.066) at the upper end of that range.", "The rest of the states lies in shells that aren't named, such as most elements' outer s, or in no orbital, as between the atoms. At the Fermi level it is so large that the named shells are a poor description. Most metals' empty p shells aren't projected on, so their neighbours' counts and shares take in part of that weight."]}, "run_times": {"this_property": ["Our DFT code, r²SCAN single point with density of states (10 atoms, 8×8×8 k-mesh, 15×15×15 k-mesh for the density of states): 21 s on 16 vCPUs (Intel Xeon)."]}}